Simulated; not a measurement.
{"material": "amorphous Nb₆₁La₃₉ oxide", "family": "optical oxide films and glasses", "design": {"base": "La", "second": "Nb", "second_percent": 61, "third": null, "third_percent": 0, "fourth": null, "fourth_percent": 0}, "nominal_atomic_percent": {"La": 12.54, "Nb": 19.61, "O": 67.85}, "method": "One cell of this glass, which learned potentials quenched from the melt and DFT then relaxed. One cell's values scatter about the glass's. Springs kept the hot anions from pairing. So fast a quench leaves more disorder than a real glass has, and the composition may really crystallise or unmix. VASP then calculated the cells in r²SCAN+rVV10 at one k-point, without spin. A cell counts as relaxed if no force is over 0.15 eV/Å. A learned potential proposes how the ions follow a strain or a field, and directions in which it slides are pinned. That can leave one cell's modulus a fifth too high. The moduli are Voigt's averages, an upper bound. Neighbours are counted within 1.32 times the cation's usual distance to its three nearest anions, and their means are over the cations. The mean bond length averages each kind of bond's median. The formation energy is from the elements' crystals and molecules, whose runs had their own cutoff and k-meshes, with no correction. The electrons' responses are plain r²SCAN's. The spectrum is of independent electrons on a finer mesh, with the empty bands raised by HSE06's shift. Tauc's line is fitted where α is 30,000 to 200,000 per cm, and no gap is given where it ends well below the cells' lowest transitions. The index is at 633 nm, from ε∞ in a finite field, with that spectrum's dispersion.", "check_against_measurements": {"summary": "Against measurements on dense films and bulk glasses of oxides and oxynitrides, this method's mean error, and its root-mean-square error in a change, were: density 1% low and 5% (45 cases); Young's modulus 18% low and 21% (29 cases); index 1% high and 3% (34 cases); dielectric constant κ 3% low and 37% (76 cases); Tauc gap 13% low and 23% (31 cases, and 1 with no value). Over amorphous materials of all sorts, they were 1% high and 2% for 50 bond lengths, and 1% high and 13% for 53 coordination numbers. No formation energy or thermal conductivity was compared.", "properties": {"density": {"bar": "met", "least_change_taken_as_resolved": "12%"}, "Young's modulus": {"bar": "missed, with an error in a change of 21% (23% among films), against a bar of 11% and 64% for predicting no change", "least_change_taken_as_resolved": "26%"}, "refractive index": {"bar": "missed, with an error in a change of 4.1% among films, against a bar of 3.5% and 19% for predicting no change", "least_change_taken_as_resolved": "7%"}, "dielectric constant κ": {"bar": "missed, with an error in a change of 37% (45% among films), against a bar of 15% and 90% for predicting no change", "least_change_taken_as_resolved": "57%"}, "Tauc gap": {"bar": "missed, with an error in a change of 23%, against a bar of 9% and 39% for predicting no change", "least_change_taken_as_resolved": "26%"}, "mean bond length": {"bar": "missed, with an error in a change of 2.7% among films, against a bar of 2% and 22% for predicting no change", "least_change_taken_as_resolved": "4%"}, "mean coordination number": {"bar": "missed, with an error in a change of 13% (15% among films), against a bar of 10% and 69% for predicting no change", "least_change_taken_as_resolved": "17%"}}}, "known_limit": "In the comparison with measurements, five of nine films with much La or Zr had a calculated κ of 1.6 to 1.8 times the measured one, though two of LaLuO₃ had a third too little. So a rise in κ that comes from adding either may not be real.", "atoms_in_the_cell": {"La": 13, "Nb": 19, "O": 67}, "density_g_per_cm3": 4.713, "youngs_modulus_gpa": 52.553, "mean_coordination": 5.969, "mean_bond_length_angstrom": 2.211, "formation_energy_ev_per_atom": -3.221, "bulk_modulus_gpa": 44.381, "shear_modulus_gpa": 20.172, "failures": [], "structure_from_the_learned_potential": {"cubic_cell_side_angstrom": 11.833, "positions_angstrom": {"La": [[2.791, 2.19, 6.836], [3.487, 6.85, 5.632], [10.304, 5.047, 2.978], [1.863, 0.499, 3.22], [7.769, 2.222, 0.064], [1.471, 4.248, 0.326], [6.835, 3.173, 8.039], [5.933, 11.229, 1.057], [7.588, 9.562, 4.991], [9.084, 7.722, 8.557], [9.877, 10.527, 11.102], [5.964, 5.935, 2.956], [7.659, 2.077, 3.907]], "Nb": [[11.301, 7.222, 5.53], [4.228, 5.004, 9.293], [5.036, 8.045, 8.737], [10.538, 6.49, 11.385], [6.625, 5.776, 11.335], [4.354, 9.66, 3.645], [10.869, 2.11, 1.332], [0.488, 1.321, 10.105], [8.299, 8.158, 1.466], [5.97, 0.241, 6.462], [10.84, 9.484, 3.25], [2.396, 4.046, 4.065], [11.539, 9.933, 7.198], [10.366, 3.702, 9.201], [10.812, 1.782, 6.704], [6.769, 10.831, 9.244], [8.07, 5.987, 5.623], [4.681, 3.268, 1.437], [3.054, 10.487, 6.465]], "O": [[9.286, 2.758, 2.243], [10.099, 9.125, 1.471], [4.451, 3.672, 8.005], [7.378, 4.485, 0.566], [0.809, 4.454, 3.139], [11.253, 7.826, 7.361], [11.681, 1.474, 2.824], [5.295, 1.955, 0.302], [10.388, 9.911, 8.592], [8.659, 3.143, 9.734], [10.928, 7.53, 3.573], [5.268, 9.752, 9.747], [10.357, 5.596, 9.683], [4.873, 10.686, 5.293], [9.44, 6.498, 1.133], [1.9, 1.387, 8.994], [3.744, 5.259, 3.651], [7.223, 0.87, 1.943], [8.023, 6.506, 10.46], [5.968, 4.383, 9.996], [10.526, 3.737, 7.407], [1.202, 6.805, 5.364], [0.085, 11.412, 10.462], [11.067, 11.678, 6.63], [11.034, 3.991, 0.848], [7.939, 5.098, 7.208], [8.132, 9.691, 9.621], [6.81, 10.401, 7.297], [10.305, 8.151, 10.712], [10.231, 5.661, 5.336], [10.812, 1.61, 8.778], [4.757, 4.991, 0.764], [2.804, 4.515, 10.246], [5.901, 2.079, 6.065], [7.933, 7.865, 3.214], [2.456, 4.47, 5.863], [2.142, 11.789, 5.541], [2.932, 2.275, 4.423], [0.131, 3.422, 10.14], [0.481, 10.456, 2.878], [7.718, 9.69, 0.625], [3.649, 10.788, 2.334], [11.31, 9.28, 5.337], [1.539, 10.013, 7.62], [6.12, 9.962, 3.09], [2.891, 2.964, 1.885], [9.396, 10.431, 3.834], [4.121, 0.056, 7.326], [8.802, 7.724, 6.067], [2.868, 9.236, 4.983], [5.005, 6.753, 10.274], [0.408, 6.376, 0.087], [9.915, 1.022, 0.121], [0.527, 2.263, 5.947], [5.799, 3.377, 2.895], [6.625, 7.679, 8.097], [6.308, 6.563, 5.271], [6.674, 0.813, 8.26], [4.463, 7.822, 3.464], [4.083, 8.844, 7.306], [0.78, 1.835, 0.182], [8.044, 4.882, 4.035], [9.337, 2.041, 5.671], [6.662, 7.14, 0.938], [7.224, 0.043, 5.088], [7.141, 0.063, 10.778], [3.914, 6.429, 8.038]]}}, "structure_relaxed_by_dft": {"cubic_cell_side_angstrom": 11.783, "positions_angstrom": {"La": [[2.769, 2.164, 6.813], [3.514, 6.804, 5.606], [10.231, 5.057, 2.978], [1.86, 0.55, 3.09], [7.716, 2.238, 0.046], [1.516, 4.306, 0.358], [6.83, 3.176, 7.983], [5.89, 11.174, 1.004], [7.58, 9.551, 4.966], [9.055, 7.639, 8.559], [9.846, 10.468, 11.077], [5.942, 5.867, 2.939], [7.621, 2.085, 3.868]], "Nb": [[11.264, 7.182, 5.519], [4.194, 4.951, 9.244], [4.992, 8.025, 8.732], [10.53, 6.404, 11.381], [6.528, 5.762, 11.298], [4.361, 9.605, 3.597], [10.83, 2.181, 1.279], [0.515, 1.331, 10.076], [8.263, 8.114, 1.491], [5.954, 0.264, 6.424], [10.843, 9.447, 3.255], [2.373, 4.009, 4.059], [11.496, 9.883, 7.208], [10.347, 3.7, 9.148], [10.741, 1.749, 6.673], [6.774, 10.792, 9.195], [8.009, 5.993, 5.621], [4.649, 3.226, 1.407], [3.034, 10.413, 6.386]], "O": [[9.243, 2.836, 2.191], [10.059, 9.066, 1.498], [4.418, 3.61, 7.968], [7.136, 4.441, 0.671], [0.793, 4.412, 3.098], [11.217, 7.798, 7.355], [11.572, 1.466, 2.771], [5.233, 1.89, 0.272], [10.393, 9.853, 8.643], [8.638, 3.123, 9.677], [10.932, 7.482, 3.557], [5.27, 9.74, 9.728], [10.349, 5.587, 9.63], [4.904, 10.552, 5.264], [9.371, 6.456, 1.155], [1.952, 1.381, 8.997], [3.71, 5.229, 3.639], [7.187, 0.88, 1.9], [7.984, 6.391, 10.446], [5.933, 4.335, 9.96], [10.513, 3.723, 7.356], [1.2, 6.726, 5.363], [0.134, 11.378, 10.485], [10.947, 11.597, 6.615], [10.962, 4.105, 0.758], [7.929, 5.156, 7.241], [8.119, 9.637, 9.575], [6.851, 10.402, 7.237], [10.202, 8.073, 10.747], [10.151, 5.648, 5.319], [10.795, 1.596, 8.736], [4.562, 4.951, 0.72], [2.72, 4.513, 10.152], [5.899, 2.106, 6.023], [7.919, 7.762, 3.25], [2.44, 4.431, 5.858], [2.13, 11.684, 5.423], [2.935, 2.245, 4.412], [0.149, 3.411, 10.108], [0.524, 10.415, 2.829], [7.703, 9.635, 0.613], [3.67, 10.779, 2.305], [11.282, 9.232, 5.329], [1.547, 10.034, 7.601], [6.124, 9.875, 3.015], [2.869, 2.905, 1.907], [9.397, 10.409, 3.823], [4.11, 0.081, 7.209], [8.764, 7.716, 6.07], [2.868, 9.134, 4.943], [4.966, 6.707, 10.257], [0.465, 6.435, 0.093], [9.898, 1.078, 0.079], [0.505, 2.211, 5.887], [5.721, 3.337, 2.9], [6.591, 7.701, 8.085], [6.228, 6.524, 5.293], [6.67, 0.839, 8.213], [4.478, 7.766, 3.418], [4.031, 8.814, 7.311], [0.809, 1.889, 0.217], [7.964, 4.835, 4.062], [9.224, 2.042, 5.7], [6.607, 7.12, 0.95], [7.149, 0.062, 4.992], [7.172, 0.08, 10.713], [3.945, 6.377, 7.984]]}}, "run_times": ["melt and quench on the learned potential PET-MAD-S 1.6 (with VASP's single points, to correct its pressure), 6 runs (99 to 100 atoms): 5,587 to 9,796 s each on 4 vCPUs (AMD EPYC, Intel Xeon).", "r²SCAN+rVV10 relaxation in VASP, 6 runs (99 to 100 atoms): 637 to 4,315 s each on 16 vCPUs (AMD EPYC, Intel Xeon).", "r²SCAN response to a field in VASP, 4 runs (99 to 100 atoms): 3,498 to 4,949 s each on 16 vCPUs (AMD EPYC, Intel Xeon).", "r²SCAN+rVV10 force constants in VASP, 4 runs (99 to 100 atoms): 745 to 1,471 s each on 16 vCPUs (AMD EPYC, Intel Xeon).", "r²SCAN+rVV10 elastic constants in VASP, 5 runs (99 to 100 atoms): 1,238 to 2,476 s each on 16 vCPUs (AMD EPYC, Intel Xeon).", "HSE06 levels in VASP, 4 runs (99 to 100 atoms): 353 to 818 s each on 16 vCPUs (AMD EPYC, Intel Xeon).", "r²SCAN optical spectrum in VASP, 4 runs (99 to 100 atoms): 735 to 1,307 s each on 16 vCPUs (AMD EPYC, Intel Xeon).", "r²SCAN response to a field in VASP (again, by damped steps, as the Born charges had missed their sum rule), 2 runs (99 to 100 atoms): 4,819 to 6,274 s each on 16 vCPUs (AMD EPYC).", "r²SCAN+rVV10 elastic constants in VASP, with no result: 1,721 s on 16 vCPUs (AMD EPYC)."]}